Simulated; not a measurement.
{"formula": "BaLaCuO3", "space_group": "Cmcm", "property": "large polarons", "method": {"name": "r²SCAN, by Fröhlich's model and Feynman's solution of it, from the band masses, the Born charges and the vibrations at Γ", "program": "dft", "known_error": "In our tests on six simple semiconductors and halides, the electrons' coupling lay within 20% of the value that follows from measurements in five (listed by Devreese, arXiv:cond-mat/0004497) and was half of it in CuCl (whose measured phonon we took from memory), and holes, edges of d or f bands and compounds of Pb, Bi or Po weren't tested."}, "notes": ["The remaining notes are on the crystal's structure and ground state.", "r²SCAN binds monovalent Cu in oxides too weakly against divalent Cu and the metal, by about 0.1 eV for each Cu atom in our test against measurement. So it makes Cu₂O unstable against CuO and Cu, though the real one is stable.", "r²SCAN puts Cu's and Ag's filled d levels too high, so such a compound's gap is typically 0.8 to 1.5 eV too narrow, and can close."], "values": {"electron_frohlich_coupling": null, "electron_polaron_binding_meV": null, "electron_polaron_mass_m_e": null, "hole_frohlich_coupling": null, "hole_polaron_binding_meV": null, "hole_polaron_mass_m_e": null, "mean_longitudinal_polar_phonon_meV": null}, "structure": {"cell": {"a": 3.969, "b": 13.533, "c": 8.491}, "sites": [["Ba", "4c", 0, 0.3051, 0.25], ["La", "4a", 0, 0, 0], ["Cu", "4c", 0, 0.6123, 0.25], ["O", "4c", 0, 0.9215, 0.25], ["O", "8f", 0, 0.3862, 0.5395]], "relaxed_in": "r²SCAN", "starting_structure": "a calculated one from the Alexandria database"}, "ground_state": {"method": "r²SCAN", "program": "dft", "energy_above_hull_meV_per_atom": 41, "magnetic_order": "none"}, "notes_on_the_results": {"notes": ["A vibration at Γ is too near zero to tell whether the crystal would distort. It lies at 17i cm⁻¹, and its kinetic energy is 48% La, 26% Ba and 21% O. The model can't be solved with that vibration. ε∞, which doesn't depend on the vibrations, is 4.26."]}, "run_times": {"this_property": ["r²SCAN DFPT Γ-point phonons, permittivity and Born charges with their ground state (12 atoms, 80 k-points, further k-points of its own for the field's response): 33 s on 16 vCPUs (Intel Xeon).", "r²SCAN single point with band energies, 2 runs (12 atoms, 48 k-points): 9 s (bands at 99 k-points) and 14 s (bands at 91 k-points) on 16 vCPUs.", "r²SCAN single point with band energies, 3 runs (12 atoms, 48 k-points): from 16 s (bands at 11 k-points) to 18 s (bands at 8 k-points) on 4 vCPUs (Intel Xeon), summing to 51 s.", "Together these used 18 vCPU-minutes."]}}